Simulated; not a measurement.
{"formula": "YAg3Zn", "space_group": "P2_1/m", "property": "optical response and colour of a metal", "method": {"name": "r²SCAN", "program": "dft", "known_error": "In our tests on 21 metals, its reflectance near 633 nm missed the measured one by 4 percentage points in the median, but by 19 to 28 in copper, TiN and AuAl₂, and in an earlier test by 38 in VN."}, "notes": ["The spectrum is that of independent particles, without local fields or spin–orbit coupling. The free electrons' damping isn't calculated, but taken as 0.1 eV. The transitions between bands are smeared by 0.1 eV, and their lifetimes, which would smooth peaks and dips, are left out.", "A reflectance is a flat surface's at normal incidence, and the colour is that of its mirror reflection in daylight. They and ε are means over polarisations. The film is free-standing and has that mean ε, and the sunlight is AM1.5G. The sphere is far smaller than the wavelength, and a value for a range is a mean over photon energy.", "r²SCAN puts the filled d bands of Ag too high, so any transitions from them begin too low, in a true metal by some tenths of an eV.", "The lowest plasmon is taken as the first energy at which ε₁ rises through zero with an ε₂ under 2, or under 5 if that zero is sharp. The strongest peak of energy loss can lie far higher. Over 8 eV ε₁ often grazes zero, so the plasmon can be many eV wide, and another zero could have counted. Its energy hasn't been tested against measurement."], "structure": {"cell": {"a": 5.749, "b": 5.674, "c": 5.954, "beta": 92.96}, "sites": [["Y", "2e", 0.1584, 0.25, 0.166], ["Ag", "2e", 0.6366, 0.25, 0.94], ["Ag", "4f", 0.3233, 0.5017, 0.6539], ["Zn", "2e", 0.9397, 0.25, 0.6413]], "relaxed_in": "r²SCAN", "starting_structure": "a calculated one from the Alexandria database"}, "values": {"unscreened_plasma_energy_of_free_electrons_eV": 3.41, "least_unscreened_plasma_energy_over_polarisations_eV": 2.97, "polarisation_of_plasmon_and_onset": "in the direction in which the crystal conducts best", "lowest_plasmon_eV": 9.46, "interband_onset_eV": null, "reflectance_percent": {"450 nm": 67, "550 nm": 73, "633 nm": 75, "650 nm": 75}, "permittivity_at_633_nm": {"ε1": -18, "ε2": 17}, "interband_ε2": {"0.5 eV": 94, "0.75 eV": 84, "1 eV": 62, "1.25 eV": 48, "1.5 eV": 34, "2 eV": 15, "3 eV": 5.5, "5 eV": 6.5}, "plasmonic_quality_−ε1/ε2_at_633_nm": 1.1, "colour_CIELAB": {"L*": 88, "a*": -1, "b*": 5, "C*": 5}, "sunlight_absorbed_by_an_opaque_piece_percent": 27, "daylight_through_a_10_nm_film_percent": 29, "width_of_hyperbolic_range_eV": 0.0, "absorption_of_a_small_sphere_in_water_um2_per_um3": {"400 to 700 nm": 22, "700 to 1350 nm": 3.0}, "mean_interband_ε2_from_800_to_2500_nm": 63}, "ground_state": {"method": "r²SCAN", "program": "dft", "energy_above_hull_meV_per_atom": 47, "magnetic_order": "none"}, "notes_on_the_results": {"notes": ["The free electrons' plasma energy is 3.41 eV (4.0 at 17° from a, 3.1 at 14° from c and 3.0 along b). The plasmon is given for light polarised in the direction in which the crystal conducts best. That polarisation's ε₁ first rises through zero at 4.06 eV, but with an ε₂ of 3.0 that is too damped to count as a plasmon. With such a loss a zero counts only if its width is under a fifth of its energy, and this one's width is 0.98 eV. The lowest zero that is sharp, or has little loss, is the plasmon at 9.46 eV.", "Up to 8 eV, the mean ε₂ of the transitions between bands has a local peak of 6.5 at 5.0 eV. For light polarised in the direction in which the crystal conducts best, the ε₂ of the transitions between bands is already over 1 at 0.3 eV, the lowest energy that is looked at, so no onset is given. A clear window, in which it stays under 1 just above the plasmon, is looked for only where the plasmon lies under 5 eV.", "At 633 nm, by axis, ε is −23 + 21i along b, −19 + 14i at 35° from a and −12 + 15i at 32° from c. Depending on the polarisation, the reflectance runs from 68 to 79%, a contrast of 11 points.", "Between 0.5 and 5 eV, a small sphere of it in water absorbs with its most prominent peak at 3.59 eV, where its cross-section for each volume is 95 μm² per μm³ and ε is −3.3 + 3.4i for the polarisation that absorbs most. The sphere's plasmon needs ε₁ near −3.5 and a small ε₂.", "From 4.64 eV to 5.71 eV, ε₁ is negative for one polarisation and positive for another, and that is the widest of several such stretches. But to count as hyperbolic it has to be larger in size than ε₂ in both, and no such range is 0.05 eV wide. Within that stretch it comes nearest at 5.12 eV, where ε is −1.5 + 6.1i along b and 1.4 + 5.8i at 32° from a."]}, "run_times": {"this_property": ["r²SCAN single point with independent-particle optics (10 atoms, 320 k-points, 80-point k-mesh for the optics, 149 bands, k·p interpolation between the k-points): 36 s on 16 vCPUs (AMD EPYC)."]}}